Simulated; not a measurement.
{"subject": "Diffusion of one Bi adatom on θ-TaN(0001), with a full layer of NH in the places of the next N", "series": ["Adatoms on θ-TaN(0001), with a full layer of NH in the places of the next N, in which the adatom changes"], "substrate": "The cell has Ta₄₈H₁₂N₄₈ and one adatom, in 10.15 × 10.15 Å at 120°, and is 26.4 Å high. The slab was cut from the bulk crystal, with 7 atomic layers, and Ta outermost on both sides before its top was covered. The lowest 3 are held at the bulk's places. Its lattice constants are r²SCAN+rVV10's. θ-TaN has the structure of WC, and isn't the usual hexagonal phase, ε. Barrier films are mostly cubic or amorphous. The full, ordered layer is an idealised ending. The clean slab was relaxed in each semilocal method, also from one random shake, which found nothing lower by over 0.02 eV.", "method": {"rev-vdW-DF2": "Plane-wave PAW in the DFT code, with a cutoff of 510 eV (the middle of a smooth one), 3 × 3 k-points centred on Γ, Gaussian smearing of 0.15 eV extrapolated to zero, and a dipole correction. Spin is collinear, with a free moment. Each site and saddle is converged to 0.03 eV/Å on DFT's own forces, and each saddle's DFT curvature along its path is negative or nearly zero, unless a doubt says otherwise. Forces had an SCF tolerance of 1e-6 eV an atom, which is looser than the default. Each energy had the default, and the program's search for lower electronic states. In a magnetic slab that search keeps the order of the slab's moments.", "r²SCAN+rVV10": "Converged in the same way in the same cell, with a cutoff of 510 eV. Its points began at rev-vdW-DF2's, and it had no search of its own for other sites or paths.", "RPBE": "Converged in the same way in the same cell, with a cutoff of 510 eV. Its points began at rev-vdW-DF2's, and it had no search of its own for other sites or paths.", "search": "The learned potential PET-MAD-S v1.6.0, corrected to this case's 63 rev-vdW-DF2 points, proposed the structures. From 6 unlike places it found 3 sites and traced 14 paths between sites. Exchange with the surface's atoms isn't covered. Every energy here is DFT's, but which sites a saddle joins, and the stability of each point in other directions, rest on that corrected potential. Two uncorrected potentials also relaxed starts on and between the surface's caps. DFT tried 3 proposals of theirs, which gave a site under the lowest until then.", "left_out": "The energies have no zero-point or thermal part, and no spin–orbit coupling. The cell is neutral, and the surface has no defects but those named."}, "known_errors": ["Against 87 measured barriers on flat faces, mostly of metals, r²SCAN+rVV10's median error is 26% (0.08 eV), more often too high than too low, which misses our mark of 20%. Between cases that share an adatom or a substrate and differ by over 0.1 eV, it has the right order in 169 of 186 pairs, with a mean error of 47% of the mean difference. The measurements have errors too, and those of different laboratories sometimes differ severalfold. Only 9 of them aren't on metals (Ge(001), Si(001), TiO2(110), graphene), and there the median error is 31% (0.09 eV), or 26% in PBEsol.", "Against 26 measured adsorption energies of metal atoms, nearly all on metals, r²SCAN+rVV10's median error is 26% (0.53 eV; always guessing the measured median gives 15%), and it binds too strongly in 21. That misses our mark of 10%.", "A harder search from other starts, begun on another potential, was made for 19 random cases of this sort (4 slower ones, on the less symmetric faces above all, had not ended, and may do worse). It changed 1 of 18 barriers by over 0.03 eV (+0.12 eV), and 3 more had a value in only one of the searches. Rearranged structures are only met by chance, and it met one over 0.1 eV below the usual search's lowest in 4 of those cases. In one its lowest site was 0.1 eV (3%) lower.", "Thicker or wider slabs of this sort weren't tried with an adatom."], "meanings": "An adsorption energy is from the clean slab and the free atom, and is negative where the atom binds. A barrier for hopping is the highest saddle on the lowest route that was found from the adatom's lowest site to a copy of it, less that site's energy. A structure counts as rearranged, and not as a site, if an atom of the slab has left its place, or if the adatom lies over 2 Å below where it would touch the slab from above (by covalent radii). Hydrogen isn't counted in that height, and at a site the hydrogens may have turned, and one may have left its atom, by up to 4.2 Å.", "doubts": ["Some of these results are doubtful; see the notes after them."], "energies_eV": {"barrier for hopping, in the easiest direction": {"rev-vdW-DF2": 1.204, "r²SCAN+rVV10": 1.317, "RPBE": 1.197}, "adsorption energy": {"rev-vdW-DF2": -1.016, "r²SCAN+rVV10": -0.76, "RPBE": -0.196}}, "agreement_between_methods": ["The barrier for hopping spans 0.120 eV among these 3 methods, or 10% of their mean size.", "The adsorption energy spans 0.820 eV among these 3 methods, or 125% of their mean size.", "They agree on the sign of each energy that more than one of them gives."], "rates_per_second": {"about": "At 25, 100, 250 and 400 °C, for crossing one copy of that saddle from the site that its barrier counts from, by transition-state theory with no tunnelling or recrossing. The prefactors haven't been checked against measurements, and an error of 0.1 eV in a barrier changes a rate 49-fold at 25 °C and 5.6-fold at 400 °C.", "hopping, in the easiest direction": {"prefactor": "6.2e12, 7.8e12, 1.1e13, 1.4e13 (assumed to be kT/h, so these rates may be tenfold off or more)", "rev-vdW-DF2": "2.8e-8, 4.3e-4, 2.7e1, 1.4e4", "r²SCAN+rVV10": "3.4e-10, 1.3e-5, 2.2e0, 1.9e3", "RPBE": "3.6e-8, 5.3e-4, 3.2e1, 1.5e4", "fastest_over_slowest": "1.1e2, 42, 14, 7.9"}}, "routes_in_rev-vdW-DF2": {"barrier for hopping, in the easiest direction": "Routes of this height span the whole plane. On the corrected potential one of them has 3 moves, of 0.2, 2.6 and 0.2 Å, and advances by (2.5, 1.5) Å. A move of under 0.3 Å is the surface's own rearrangement, such as a dimer's flip."}, "sites_and_saddles_in_rev-vdW-DF2": {"lowest site": {"nearest_neighbours_A": "1 H at 1.85, 1 N at 2.14, 1 H at 3.09, 1 H at 3.10, 1 H at 3.11, 1 H at 3.19, 1 H at 3.21, 1 H at 3.23, 1 N at 3.52, 1 N at 3.56, 1 N at 3.60, 1 N at 3.67, 1 N at 3.70, 1 Ta at 3.71", "height_over_the_clean_slab's_outermost_atom_A": 1.09, "most_displaced_atom_of_the_slab": "H, by 2.21 Å, with its neighbours 1 Bi at 1.85 Å", "adatom's_Bader_charge_e": 0.68, "adatom's_Hirshfeld_moment_muB": 0.23, "cell's_moment_muB": 0.22, "change_in_the_work_function_eV": 0.48, "atoms_around_the_adatom_A": "Bi 0.00 0.00 0.00; H -1.08 -1.46 0.35; N -0.12 -0.14 -2.13; H 2.53 1.39 -1.09; H 2.44 -1.58 -1.09; H -0.14 2.91 -1.09; H -2.66 1.38 -1.09; H -0.12 -3.01 -1.09; H -2.60 -1.57 -1.10; N 2.45 1.39 -2.11; N -0.10 2.86 -2.11; N 2.45 -1.58 -2.11; N -2.66 1.38 -2.11; N -0.10 -3.04 -2.12; Ta 1.59 -0.08 -3.35; N -2.65 -1.56 -2.12; Ta -0.94 1.38 -3.34; Ta -0.95 -1.56 -3.36"}, "saddle of the hop": {"energy_over_the_lowest_site_eV": 1.204, "nearest_neighbours_A": "2 H at 1.87, 2 N at 2.48, 1 H at 2.78, 1 H at 2.97, 1 N at 3.14, 1 Ta at 3.23", "height_over_the_clean_slab's_outermost_atom_A": 0.9, "most_displaced_atom_of_the_slab": "H, by 1.99 Å, with its neighbours 1 Bi at 1.87 Å", "adatom's_Bader_charge_e": 1.09, "adatom's_Hirshfeld_moment_muB": 0.0, "change_in_the_work_function_eV": 0.47, "adatom's_rough_share_of_the_motion_along_the_path": 0.22, "atoms_around_the_adatom_A": "Bi 0.00 0.00 0.00; H -0.44 -1.76 0.46; H 1.75 -0.49 0.46; N 1.21 0.90 -1.97; N -1.38 -0.60 -1.97; H 1.31 -2.27 -0.93; H -1.41 2.45 -0.90; N 1.23 -2.14 -1.94; Ta 0.35 -0.61 -3.15; N -1.37 2.37 -1.92; H 3.73 -0.61 -0.90; H -1.34 -3.53 -0.90; Ta 0.34 2.30 -3.14; Ta -2.17 0.85 -3.14; H 1.19 3.79 -0.89; H -3.88 0.86 -0.89"}, "other site 1": {"energy_over_the_lowest_site_eV": 0.278, "nearest_neighbours_A": "2 N at 2.29, 2 H at 2.58, 1 H at 2.74, 1 H at 2.85, 1 N at 3.13, 1 Ta at 3.22", "height_over_the_clean_slab's_outermost_atom_A": 0.9, "most_displaced_atom_of_the_slab": "H, by 0.88 Å", "adatom's_Bader_charge_e": 0.59, "adatom's_Hirshfeld_moment_muB": 0.0, "change_in_the_work_function_eV": 0.04, "atoms_around_the_adatom_A": "Bi 0.00 0.00 0.00; N -1.36 0.53 -1.77; N 1.14 -0.91 -1.77; H -2.00 1.12 -1.19; H 1.97 -1.17 -1.19; H 1.29 2.24 -0.90; H -1.35 -2.34 -0.90; N 1.24 2.14 -1.92; Ta 0.36 0.63 -3.14; N -1.36 -2.35 -1.93; H -1.33 3.59 -0.89; Ta -2.18 -0.86 -3.16; H 3.78 0.64 -0.89; Ta 0.34 -2.32 -3.16; H -3.85 -0.89 -0.89; H 1.16 -3.78 -0.90"}}, "clean_surface": {"work_function_eV": {"rev-vdW-DF2": 3.18, "r²SCAN+rVV10": 2.89, "RPBE": 2.87}, "top_layer's_d_band_centre_from_the_Fermi_level_eV": {"rev-vdW-DF2": {"Ta": 2.07}}, "largest_Hirshfeld_moment_of_an_atom_muB": {"rev-vdW-DF2": 0.0, "r²SCAN+rVV10": 0.32, "RPBE": 0.0}}, "free_atom": {"moment_muB": {"rev-vdW-DF2": 3.0, "r²SCAN+rVV10": 3.0, "RPBE": 3.0}}, "notes_on_the_results": {"doubts": ["In rev-vdW-DF2, r²SCAN+rVV10 and RPBE a saddle lies above the free atom, so the atom may leave the surface before it makes that hop.", "At the lowest site one N–H bond has gone from 1.02 to 2.96 Å, with that H 1.85 Å from the adatom. So the adsorption energy includes a partial or whole reaction with the surface, and a hop may break and remake such bonds. Routes on which the atom carries that H away weren't counted, and may be far easier.", "For the lowest site, saddle of the hop and clean slab, the program warned in r²SCAN+rVV10 that a lower magnetic order may exist.", "The clean slab is magnetic in r²SCAN+rVV10 (up to 0.32 μB on an atom), but not in rev-vdW-DF2 and RPBE. That magnetism may be an error of the functional, which its values then carry."]}, "run_times": ["r²SCAN+rVV10 relaxation of a clean slab (108 atoms): 7,607 s on 16 vCPUs (AMD EPYC).", "rev-vdW-DF2 relaxation of a clean slab, 2 runs (108 atoms): 105 to 492 s each on 16 vCPUs (AMD EPYC).", "search for sites and paths on the learned potential PET-MAD-S v1.6.0 (109 atoms): 82 s on 8 vCPUs (AMD EPYC).", "rev-vdW-DF2 single points that steer the search in the DFT code, 12 runs (109 atoms): 166 to 953 s each on 16 vCPUs (AMD EPYC, AMD EPYC 9755, Intel Xeon).", "search for sites and paths on the learned potential PET-MAD-S v1.6.0, corrected to the DFT points so far, 6 runs (109 atoms): 126 to 3,010 s each on 8 vCPUs (AMD EPYC).", "rev-vdW-DF2 points that settle a minimum, and its search for lower states, in the DFT code, 5 runs (109 atoms): 1,102 to 1,673 s each on 16 vCPUs (AMD EPYC, Intel Xeon).", "rev-vdW-DF2 points that settle a saddle, and its search for lower states, in the DFT code, 5 runs (109 atoms): 1,153 to 4,639 s each on 16 vCPUs (AMD EPYC, Intel Xeon).", "search for sites between the caps, on the learned potential PET-MAD-S v1.6.0 (109 atoms): 56 s on 16 vCPUs (AMD EPYC).", "search for sites between the caps, on the learned potential PET-OMat-S v1.0.0 (109 atoms): 45 s on 16 vCPUs (AMD EPYC).", "search for sites and paths on the learned potential PET-MAD-S v1.6.0, corrected to the DFT points so far (109 atoms): 936 s on 16 vCPUs (AMD EPYC).", "rev-vdW-DF2 single point of a clean slab, with the search for lower states, in the DFT code (108 atoms): 520 s on 16 vCPUs (AMD EPYC).", "rev-vdW-DF2 states of a free atom in the DFT code (1 atoms): 38 s on 8 vCPUs (AMD EPYC).", "r²SCAN+rVV10 single point of a clean slab, with the search for lower states, in the DFT code (108 atoms): 3,255 s on 16 vCPUs (AMD EPYC).", "r²SCAN+rVV10 states of a free atom in the DFT code (1 atoms): 66 s on 8 vCPUs (AMD EPYC).", "r²SCAN+rVV10 points that settle a minimum, and its search for lower states, in the DFT code, 2 runs (109 atoms): 1,931 to 4,407 s each on 32 vCPUs (AMD EPYC, Intel Xeon).", "r²SCAN+rVV10 points that settle a saddle, and its search for lower states, in the DFT code, 2 runs (109 atoms): 2,256 to 2,579 s each on 32 vCPUs (AMD EPYC).", "RPBE relaxation of a clean slab, 2 runs (108 atoms): 105 to 1,161 s each on 16 vCPUs (AMD EPYC).", "RPBE single point of a clean slab, with the search for lower states, in the DFT code (108 atoms): 1,010 s on 16 vCPUs (AMD EPYC).", "RPBE states of a free atom in the DFT code (1 atoms): 24 s on 8 vCPUs (AMD EPYC).", "RPBE points that settle a minimum, and its search for lower states, in the DFT code, 2 runs (109 atoms): 67 to 74 s each on one H100.", "RPBE points that settle a saddle, and its search for lower states, in the DFT code, 2 runs (109 atoms): 74 to 106 s each on one H100."]}